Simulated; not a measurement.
{"formula": "SrPtIn3", "space_group": "I4mm", "property": "Bader charges", "method": {"name": "r²SCAN, with Bader's analysis of the density", "program": "our DFT code", "known_error": "In our tests on over 100 crystals, our DFT code's and VASP's mean charges of an element differed by 0.01 e in the median, and by about 0.3 e at most, in perchlorates, where our DFT code's match a calculation with all the electrons."}, "notes": ["Sites are numbered by element in the order of the structure's list, and are given only where an element's atoms differ by 0.05 e or more.", "A Bader charge is not an oxidation state: in a salt it's usually smaller, and in an alloy it also counts how the atoms share the space.", "Our own script averages the atoms' charges, and gives any maximum of the density on a bond between two like atoms of a non-metal or metalloid to those atoms.", "Electrons between the atoms, as in an electride, count as an atom's unless the density has a maximum there.", "The values leave out spin–orbit coupling."], "values": {"mean_charges_e": {"Sr": 1.42, "Pt": -1.43, "In": 0.0}, "charges_of_unlike_sites_e": {"In1": -0.31, "In2": 0.16}, "mean_basin_volumes_Å3": {"Sr": 20.7, "Pt": 30.0, "In": 25.9}}, "structure": {"cell": {"a": 4.642, "c": 11.925}, "sites": [["Sr", "2a", 0, 0, 0], ["Pt", "2a", 0, 0, 0.384], ["In", "2a", 0, 0, 0.605], ["In", "4b", 0, 0.5, 0.2651]], "relaxed_in": "r²SCAN", "starting_structure": "a calculated one from the Alexandria database"}, "ground_state": {"method": "r²SCAN", "program": "our DFT code", "energy_above_hull_meV_per_atom": 33, "magnetic_order": "none"}, "run_times": {"this_property": ["Our DFT code, r²SCAN single point with Bader charges (5 atoms, 864 k-points): 28 s on 4 vCPUs (Intel Xeon)."]}}